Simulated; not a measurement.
{"subject": "A step of wet etching: the Al–P bond of AlCl₂(H₂O)–PH₂, attacked in water by H₂O₂, as an oxidant, with 3 further water molecules", "context": "The cluster is a free molecule that stands for one site of AlP, with no lattice to hold it. A metal starts with at most four neighbours here, fewer than it has in many solids, and so may react far more easily than its film. Its levels include its uptake of water, which is taken to be fast, so they aren't like for like with a nonmetal's. It can take up only the case's own few waters, which it shares with any second metal, so it may still have too few. The etchant is met in peroxide baths. Clusters and etchants are crossed systematically, so this needn't be a workable etch, and one step's rate isn't a film's etch rate.", "cluster_smiles": "[OH2]->[Al:1]([Cl])([Cl])[PH2:2]", "etchant_smiles": "[OH:3][OH:4]", "numbered_atoms": "1 is the centre, 2 leaves it, and 3 or an atom like it attacks, and parts from 4. Protons on N, O, S and halogens are free to move, so the names are of the starting forms.", "total_charge": 0, "method": {"search": "A learned potential (OrbMol-v2), with a correction for the solvent that we fitted to DFT, searched at random for the complexes, intermediates and saddles, with protons passing directly or by way of the other molecules. It kept only paths on which the named etchant breaks the named bond, though a water may bind the centre too, and which leave the cluster's other bonds whole. So an attack by another of the molecules, on another bond or on a capping group may be faster. Most of that search ran on a quicker network that we taught to copy the potential, which then refined the lowest. A second search tried more of the waters on each metal, and other ways of sharing them and their protons, at the minima and saddles of the likelier paths, and a third did so again at those that then seemed to decide the barrier. DFT converged those that seemed clearly lower, and ωB97M-V chose among them. B3LYP-D4 binds each of a metal's ligands about 10 kJ/mol more weakly than ωB97M-V. That, and its liking for H₃O⁺, were then allowed for in choosing those forms, the paths and the side wells. All structures are closed shells, so no path by way of radicals, or of the solid's own electrons and holes, was searched.", "structures_and_vibrations": "B3LYP-D4 in PySCF, in a C-PCM continuum of water with SMD's radii (but at least 2 Å for metals), then converged the lowest candidates, followed each saddle downhill to both its ends by relaxations in short steps, and gave the vibrations, by differences of its forces. Its basis is def2-SVP on H to F, and def2-TZVP on heavier atoms without the main groups' f functions, with diffuse functions on N, chalcogens and halogens. Every structure, vibration and energy here is from DFT or beyond. ", "energies": "Final energies are single points by PySCF, in the def2-TZVPD basis with density fitting, in SMD's continuum of water at 25 °C, with SMD18's radii for Br and I and at least 2 Å for each metal. Elements past Kr have def2's scalar-relativistic core potentials, and there is no other relativity, no spin–orbit coupling and no counterpoise correction. The second continuum is C-PCM, with 1.2 times the van der Waals radii (1.32 Å for H, and at least 2.4 Å for metals) and no surface tensions. The values in a vacuum are on the same structures. There most ions with two or more negative charges don't bind their last electrons, which only the basis holds in. CCSD(T) is a composite estimate of its basis limit in a vacuum, with ωB97M-V's solvation energy added: Hartree–Fock in quadruple zeta, MP2's correlation extrapolated from triple and quadruple zeta (both by PySCF), and Psi4's DLPNO-CCSD(T) less its local MP2 in triple zeta, with its normal cut-offs, but for a tight one on pairs and looser ones on triples. The bases are jun-cc-pV(n+d)Z for H, B to F and Al to Cl, cc-pwCVnZ for the d block, and aug-cc-pwCVnZ less its highest diffuse shell for the heavier p block, with core potentials from Cu on. The d block's outer cores and the heavier p block's d shells are correlated, and other cores are frozen. On 14 small reactions of ours, the local approximation was 0.014 eV (0.6% of their mean size) from canonical CCSD(T) on average, and at most 0.04 eV (3%), and bound every complex a little too weakly.", "charges_and_bond_orders": "Charges, Wiberg's bond orders (both in intrinsic atomic orbitals) and frontier levels are ωB97M-V's in SMD. Atoms are numbered by their lines in that point's own structure, and angles are in degrees.", "free_energies": "A free energy adds to each method's energy the zero-point and thermal terms of a rigid rotor and harmonic oscillator, with Grimme's free-rotor entropy for soft modes, at 1 mol/L. Each state is the lowest arrangement that was found for it, with no symmetry number or entropy of conformers, so values are for one bond. Changes of conformer and of hydrogen bonds, the moves of protons away from an intermediate's centre or within the reactants' and products' complexes, and a metal's uptake of water are all taken to be fast.", "barriers_and_rates": "The barrier is the largest rise in free energy along the path, from the separate reactants, their complex, or any intermediate that is reached before that rise's top. B3LYP-D4, with estimated thermal terms, judges which minima off the path are so reached. But where such a minimum seemed deep enough to raise the barrier, and its way in lay within about 30 kJ/mol of that top, ωB97M-V at 25 °C settles it for all methods. Every method's barrier is along the path that is lowest by ωB97M-V, which needn't be its own lowest. Rates are Eyring's, with no tunnelling or recrossing. The continuum is that of pure water at 25 °C at every temperature, which is a rough stand-in for a hot or concentrated bath, and its own entropy is counted in the energy. Bringing molecules together costs a gas's entropy here, so a barrier from the separate reactants probably grows too fast with temperature, by roughly 15 kJ/mol in 100 K, and these rates give no reliable activation energy."}, "known_errors": "These calculations missed their check against measurements, in every method. On 31 measured rates of molecules in water, ωB97M-V's barriers are 13 kJ/mol (17%) off on average, which is over a hundredfold in rate. It orders 49 of 53 clearly different pairs of molecules' rates rightly, but its differences are about as far off as the measured ones are large. Against 19 etch rates of Si, Ge and their compounds, each taken as one site's barrier, it's 27 kJ/mol (30%) off, and orders only 16 of 21 clear pairs rightly, so it doesn't predict selectivities. Its 22 activation energies are 30 kJ/mol (51%) too low on average. No molecule tested an oxidation, fluoride's attack on Si, or any bond of Si or Ge but Si–O, and nothing tested HfO₂, ZrO₂, a low-k film or any III–V compound but AlN. For metals, ωB97M-V's barriers are 15 kJ/mol (29%) too low on average for eight exchanges on dissolved Al and Ga. Against nine etch rates of metals' oxides they are 44 (54%) too low, and order only 8 of 14 clear pairs rightly. In our oxidations by peroxides, ωB97M-V is on average 14 kJ/mol (about 12% of the barrier) above CCSD(T) at 100 highest saddles whose O–O is over 1.7 Å, by up to 49, but on average level with it at 292 shorter ones. So a barrier with a long O–O is probably too high, and its choice between two mechanisms with unlike O–O lengths is unreliable. The products' complex is the lowest oxidised form that was found, which may lie further steps beyond the last saddle. In our own tests, three new searches in place of the one, with an earlier and less thorough way of following them up, moved 102 barriers by 4 kJ/mol (6%) on average, 13 of them by over 10, and by at most 26. Converging and vibrating the structures again in a triple-zeta basis on every atom moved 21 smaller cases' barriers by 1.2 kJ/mol (1.4%) on average, and by at most 4. The forces leave out the grid's response. Adding it, on a finer grid, moved 34 structures' free energies by 0.3 kJ/mol on average (0.4% of a typical barrier), and by at most 3.", "separate_reactants": {"about": "The zero of every level is the cluster alone at 1 mol/L, and the etchant together with its waters at 1 mol/L, each in the continuum. Its metal has taken up no more water there, so the other levels include any that it then binds.", "cluster": {"centre": "Al2", "centre's_charge": 1.02, "centre's_neighbours": [{"atoms": "Al2–P3", "group": "PH₂, which leaves", "length_ang": 2.335, "bond_order": 0.88, "charge": -0.32}, {"atoms": "Al2–O1", "group": "OH₂", "length_ang": 1.885, "bond_order": 0.38, "charge": -0.7, "hydrogen_bonds_accepted": 0, "angle_from_the_leaving_atom": 109}, {"atoms": "Al2–Cl4", "group": "Cl", "length_ang": 2.168, "bond_order": 0.79, "charge": -0.47, "hydrogen_bonds_accepted": 0, "angle_from_the_leaving_atom": 114}, {"atoms": "Al2–Cl5", "group": "Cl", "length_ang": 2.162, "bond_order": 0.8, "charge": -0.47, "hydrogen_bonds_accepted": 0, "angle_from_the_leaving_atom": 115}], "highest_filled_eV": -9.093, "lowest_empty_eV": 0.483}, "etchant_with_its_waters": {"molecules": "H₂O₂ + 3 H₂O", "highest_filled_eV": -10.452}}, "mechanism": "oxidation in several steps", "lowest_path_found": [{"point": "the reactants' complex", "molecules": "AlH₈PO₃Cl₂ + H₂O₂ + H₂O", "free_energy_at_25_C_kJ_per_mol": {"ωB97M-V": -4.1, "PBE0-D3(BJ)": 3.7, "r²SCAN-D4": -4.3, "LC-ωPBE-D3(BJ)": 0.3, "CCSD(T)": 5.6, "ωB97M-V in C-PCM": -13.6}, "energy_without_thermal_terms_by_ωB97M-V_kJ_per_mol": -69.9, "centre": "Al2", "centre's_charge": 1.02, "centre's_neighbours": [{"atoms": "Al2–P5", "group": "PH₂, which leaves", "length_ang": 2.428, "bond_order": 0.75, "charge": -0.39}, {"atoms": "Al2–O1", "group": "OH₂", "length_ang": 1.957, "bond_order": 0.35, "charge": -0.71, "hydrogen_bonds_accepted": 0, "angle_from_the_leaving_atom": 179}, {"atoms": "Al2–Cl3", "group": "Cl", "length_ang": 2.334, "bond_order": 0.58, "charge": -0.58, "hydrogen_bonds_accepted": 0, "angle_from_the_leaving_atom": 94}, {"atoms": "Al2–Cl4", "group": "Cl", "length_ang": 2.37, "bond_order": 0.54, "charge": -0.55, "hydrogen_bonds_accepted": 1, "angle_from_the_leaving_atom": 93}, {"atoms": "Al2–O9", "group": "OH₂", "length_ang": 2.028, "bond_order": 0.3, "charge": -0.69, "hydrogen_bonds_accepted": 0, "angle_from_the_leaving_atom": 93}, {"atoms": "Al2–O10", "group": "OH₂", "length_ang": 1.963, "bond_order": 0.35, "charge": -0.7, "hydrogen_bonds_accepted": 0, "angle_from_the_leaving_atom": 94}]}, {"point": "saddle 1", "what": "Between the two ends of its descents, H16 moves from O7 to P5, H17 moves from O1 to O8 and H18 moves from O8 to O7.", "unstable_mode_per_cm": "1000i", "that_mode_mostly_changes": ["O7–H16", "P5–H16"], "free_energy_at_25_C_kJ_per_mol": {"ωB97M-V": 32.0, "PBE0-D3(BJ)": 26.8, "r²SCAN-D4": 9.4, "LC-ωPBE-D3(BJ)": 24.3, "CCSD(T)": 44.0, "ωB97M-V in C-PCM": 19.2}, "energy_without_thermal_terms_by_ωB97M-V_kJ_per_mol": -25.9, "centre": "Al2", "centre's_charge": 1.05, "centre's_neighbours": [{"atoms": "Al2–P5", "group": "PH₃, which leaves", "length_ang": 2.464, "bond_order": 0.61, "charge": -0.05}, {"atoms": "Al2–O1", "group": "OH₂", "length_ang": 1.948, "bond_order": 0.34, "charge": -0.73, "hydrogen_bonds_accepted": 0, "angle_from_the_leaving_atom": 90}, {"atoms": "Al2–Cl3", "group": "Cl", "length_ang": 2.302, "bond_order": 0.63, "charge": -0.56, "hydrogen_bonds_accepted": 0, "angle_from_the_leaving_atom": 96}, {"atoms": "Al2–Cl4", "group": "Cl", "length_ang": 2.288, "bond_order": 0.64, "charge": -0.56, "hydrogen_bonds_accepted": 0, "angle_from_the_leaving_atom": 96}, {"atoms": "Al2–O9", "group": "OH₂", "length_ang": 1.979, "bond_order": 0.33, "charge": -0.72, "hydrogen_bonds_accepted": 0, "angle_from_the_leaving_atom": 89}, {"atoms": "Al2–O10", "group": "OH₂", "length_ang": 1.993, "bond_order": 0.32, "charge": -0.69, "hydrogen_bonds_accepted": 0, "angle_from_the_leaving_atom": 171}], "other_changing_bonds": [{"atoms": "O1–H17", "length_ang": 1.022, "bond_order": 0.65}, {"atoms": "P5–H16", "length_ang": 1.627, "bond_order": 0.63}, {"atoms": "O7–H16", "length_ang": 1.338, "bond_order": 0.32}, {"atoms": "O8–H17", "length_ang": 1.562, "bond_order": 0.17}]}, {"point": "intermediate 1", "what": "an intermediate with the bond whole, and no new group other than water on the metal", "molecules": "AlH₈PO₃Cl₂ + H₂O₂ + H₂O", "free_energy_at_25_C_kJ_per_mol": {"ωB97M-V": -63.0, "PBE0-D3(BJ)": -53.7, "r²SCAN-D4": -68.8, "LC-ωPBE-D3(BJ)": -63.6, "CCSD(T)": -51.6, "ωB97M-V in C-PCM": -82.7}, "energy_without_thermal_terms_by_ωB97M-V_kJ_per_mol": -124.8, "centre": "Al2", "centre's_charge": 1.11, "centre's_neighbours": [{"atoms": "Al2–P5", "group": "PH₃, which leaves", "length_ang": 2.6, "bond_order": 0.43, "charge": 0.22}, {"atoms": "Al2–O1", "group": "OH₂", "length_ang": 1.973, "bond_order": 0.33, "charge": -0.71, "hydrogen_bonds_accepted": 0, "angle_from_the_leaving_atom": 87}, {"atoms": "Al2–Cl3", "group": "Cl", "length_ang": 2.323, "bond_order": 0.6, "charge": -0.57, "hydrogen_bonds_accepted": 0, "angle_from_the_leaving_atom": 86}, {"atoms": "Al2–Cl4", "group": "Cl", "length_ang": 2.312, "bond_order": 0.61, "charge": -0.56, "hydrogen_bonds_accepted": 0, "angle_from_the_leaving_atom": 85}, {"atoms": "Al2–O8", "group": "OH", "length_ang": 1.815, "bond_order": 0.49, "charge": -0.92, "hydrogen_bonds_accepted": 1, "angle_from_the_leaving_atom": 91}, {"atoms": "Al2–O10", "group": "OH₂", "length_ang": 1.932, "bond_order": 0.36, "charge": -0.72, "hydrogen_bonds_accepted": 0, "angle_from_the_leaving_atom": 175}]}, {"point": "saddle 2", "what": "Between the two ends of its descents, Al2–O7 forms.", "unstable_mode_per_cm": "81i", "that_mode_mostly_changes": ["Al2–O7"], "free_energy_at_25_C_kJ_per_mol": {"ωB97M-V": -35.5, "PBE0-D3(BJ)": -27.1, "r²SCAN-D4": -40.1, "LC-ωPBE-D3(BJ)": -37.5, "CCSD(T)": -29.0, "ωB97M-V in C-PCM": -50.2}, "energy_without_thermal_terms_by_ωB97M-V_kJ_per_mol": -92.5, "centre": "Al2", "centre's_charge": 1.09, "centre's_neighbours": [{"atoms": "Al2–P5", "group": "PH₃, which leaves", "length_ang": 2.597, "bond_order": 0.46, "charge": 0.22}, {"atoms": "Al2–O1", "group": "OH₂", "length_ang": 1.906, "bond_order": 0.37, "charge": -0.71, "hydrogen_bonds_accepted": 0, "angle_from_the_leaving_atom": 166}, {"atoms": "Al2–Cl3", "group": "Cl", "length_ang": 2.213, "bond_order": 0.71, "charge": -0.51, "hydrogen_bonds_accepted": 0, "angle_from_the_leaving_atom": 93}, {"atoms": "Al2–Cl4", "group": "Cl", "length_ang": 2.236, "bond_order": 0.68, "charge": -0.51, "hydrogen_bonds_accepted": 0, "angle_from_the_leaving_atom": 84}, {"atoms": "Al2–O7", "group": "OH(O)", "length_ang": 2.939, "bond_order": 0.08, "charge": -0.43, "hydrogen_bonds_accepted": 0, "angle_from_the_leaving_atom": 81}, {"atoms": "Al2–O8", "group": "OH", "length_ang": 1.782, "bond_order": 0.54, "charge": -0.94, "hydrogen_bonds_accepted": 1, "angle_from_the_leaving_atom": 90}]}, {"point": "intermediate 2", "what": "an intermediate with the bond whole, and a new group other than water on the metal", "molecules": "AlH₈PO₄Cl₂ + 2 H₂O", "free_energy_at_25_C_kJ_per_mol": {"ωB97M-V": -51.1, "PBE0-D3(BJ)": -40.4, "r²SCAN-D4": -57.4, "LC-ωPBE-D3(BJ)": -51.9, "CCSD(T)": -41.0, "ωB97M-V in C-PCM": -69.8}, "energy_without_thermal_terms_by_ωB97M-V_kJ_per_mol": -110.1, "centre": "Al2", "centre's_charge": 1.08, "centre's_neighbours": [{"atoms": "Al2–P5", "group": "PH₃, which leaves", "length_ang": 2.59, "bond_order": 0.45, "charge": 0.23}, {"atoms": "Al2–O1", "group": "OH₂", "length_ang": 1.927, "bond_order": 0.36, "charge": -0.71, "hydrogen_bonds_accepted": 0, "angle_from_the_leaving_atom": 176}, {"atoms": "Al2–Cl3", "group": "Cl", "length_ang": 2.286, "bond_order": 0.63, "charge": -0.56, "hydrogen_bonds_accepted": 0, "angle_from_the_leaving_atom": 87}, {"atoms": "Al2–Cl4", "group": "Cl", "length_ang": 2.286, "bond_order": 0.62, "charge": -0.55, "hydrogen_bonds_accepted": 0, "angle_from_the_leaving_atom": 87}, {"atoms": "Al2–O7", "group": "OH(O)", "length_ang": 2.08, "bond_order": 0.29, "charge": -0.39, "hydrogen_bonds_accepted": 0, "angle_from_the_leaving_atom": 84}, {"atoms": "Al2–O8", "group": "OH", "length_ang": 1.813, "bond_order": 0.5, "charge": -0.95, "hydrogen_bonds_accepted": 1, "angle_from_the_leaving_atom": 93}]}, {"point": "saddle 3", "what": "Between the two ends of its descents, H19 moves from O7 to O9 and H20 moves from O9 to O8.", "unstable_mode_per_cm": "605i", "that_mode_mostly_changes": ["O7–H19", "O9–H19", "O8–H20"], "free_energy_at_25_C_kJ_per_mol": {"ωB97M-V": -25.0, "PBE0-D3(BJ)": -21.8, "r²SCAN-D4": -43.9, "LC-ωPBE-D3(BJ)": -29.6, "CCSD(T)": -8.8, "ωB97M-V in C-PCM": -43.2}, "energy_without_thermal_terms_by_ωB97M-V_kJ_per_mol": -78.8, "centre": "Al2", "centre's_charge": 1.08, "centre's_neighbours": [{"atoms": "Al2–P5", "group": "PH₃, which leaves", "length_ang": 2.612, "bond_order": 0.42, "charge": 0.22}, {"atoms": "Al2–O1", "group": "OH₂", "length_ang": 1.942, "bond_order": 0.35, "charge": -0.72, "hydrogen_bonds_accepted": 0, "angle_from_the_leaving_atom": 86}, {"atoms": "Al2–Cl3", "group": "Cl", "length_ang": 2.312, "bond_order": 0.6, "charge": -0.52, "hydrogen_bonds_accepted": 1, "angle_from_the_leaving_atom": 173}, {"atoms": "Al2–Cl4", "group": "Cl", "length_ang": 2.296, "bond_order": 0.63, "charge": -0.56, "hydrogen_bonds_accepted": 0, "angle_from_the_leaving_atom": 88}, {"atoms": "Al2–O7", "group": "O(O)", "length_ang": 1.979, "bond_order": 0.37, "charge": -0.49, "hydrogen_bonds_accepted": 1, "angle_from_the_leaving_atom": 81}, {"atoms": "Al2–O8", "group": "OH", "length_ang": 1.847, "bond_order": 0.47, "charge": -0.89, "hydrogen_bonds_accepted": 1, "angle_from_the_leaving_atom": 84}], "other_changing_bonds": [{"atoms": "O7–H19", "length_ang": 1.294, "bond_order": 0.34}, {"atoms": "O8–H20", "length_ang": 1.402, "bond_order": 0.27}, {"atoms": "O9–H19", "length_ang": 1.142, "bond_order": 0.49}, {"atoms": "O9–H20", "length_ang": 1.081, "bond_order": 0.56}]}, {"point": "intermediate 3", "what": "an intermediate with the bond whole, and a new group other than water on the metal", "molecules": "AlH₈PO₄Cl₂ + 2 H₂O", "free_energy_at_25_C_kJ_per_mol": {"ωB97M-V": -55.6, "PBE0-D3(BJ)": -44.2, "r²SCAN-D4": -61.2, "LC-ωPBE-D3(BJ)": -54.6, "CCSD(T)": -44.3, "ωB97M-V in C-PCM": -70.9}, "energy_without_thermal_terms_by_ωB97M-V_kJ_per_mol": -120.2, "centre": "Al2", "centre's_charge": 1.08, "centre's_neighbours": [{"atoms": "Al2–P5", "group": "PH₃, which leaves", "length_ang": 2.579, "bond_order": 0.46, "charge": 0.23}, {"atoms": "Al2–O1", "group": "OH₂", "length_ang": 1.937, "bond_order": 0.36, "charge": -0.71, "hydrogen_bonds_accepted": 0, "angle_from_the_leaving_atom": 176}, {"atoms": "Al2–Cl3", "group": "Cl", "length_ang": 2.297, "bond_order": 0.62, "charge": -0.56, "hydrogen_bonds_accepted": 0, "angle_from_the_leaving_atom": 86}, {"atoms": "Al2–Cl4", "group": "Cl", "length_ang": 2.327, "bond_order": 0.58, "charge": -0.54, "hydrogen_bonds_accepted": 1, "angle_from_the_leaving_atom": 88}, {"atoms": "Al2–O7", "group": "O(O)", "length_ang": 1.854, "bond_order": 0.48, "charge": -0.62, "hydrogen_bonds_accepted": 0, "angle_from_the_leaving_atom": 88}, {"atoms": "Al2–O8", "group": "OH₂", "length_ang": 1.947, "bond_order": 0.34, "charge": -0.72, "hydrogen_bonds_accepted": 0, "angle_from_the_leaving_atom": 89}]}, {"point": "saddle 4", "what": "Between the two ends of its descents, P5–O7 forms, Al2–P5 breaks, O6–O7 breaks, H12 moves from O1 to O9 and H19 moves from O9 to O6.", "unstable_mode_per_cm": "537i", "that_mode_mostly_changes": ["O6–O7", "P5–O7"], "free_energy_at_25_C_kJ_per_mol": {"ωB97M-V": 20.3, "PBE0-D3(BJ)": 15.6, "r²SCAN-D4": -33.7, "LC-ωPBE-D3(BJ)": 43.4, "CCSD(T)": 13.9, "ωB97M-V in C-PCM": -1.0}, "energy_without_thermal_terms_by_ωB97M-V_kJ_per_mol": -44.8, "centre": "Al2", "centre's_charge": 1.13, "centre's_neighbours": [{"atoms": "Al2–P5", "group": "PH₃(O), which leaves", "length_ang": 2.819, "bond_order": 0.21, "charge": 0.37}, {"atoms": "Al2–O1", "group": "OH₂", "length_ang": 1.958, "bond_order": 0.34, "charge": -0.72, "hydrogen_bonds_accepted": 0, "angle_from_the_leaving_atom": 86}, {"atoms": "Al2–Cl3", "group": "Cl", "length_ang": 2.238, "bond_order": 0.69, "charge": -0.52, "hydrogen_bonds_accepted": 0, "angle_from_the_leaving_atom": 90}, {"atoms": "Al2–Cl4", "group": "Cl", "length_ang": 2.227, "bond_order": 0.72, "charge": -0.52, "hydrogen_bonds_accepted": 0, "angle_from_the_leaving_atom": 163}, {"atoms": "Al2–O7", "group": "O(O)(P)", "length_ang": 1.843, "bond_order": 0.45, "charge": -0.62, "hydrogen_bonds_accepted": 0, "angle_from_the_leaving_atom": 50}, {"atoms": "Al2–O8", "group": "OH₂", "length_ang": 1.956, "bond_order": 0.34, "charge": -0.72, "hydrogen_bonds_accepted": 0, "angle_from_the_leaving_atom": 87}], "other_changing_bonds": [{"atoms": "P5–O7", "length_ang": 2.158, "bond_order": 0.34}, {"atoms": "O6–O7", "length_ang": 1.726, "bond_order": 0.69}]}, {"point": "the products' complex", "molecules": "AlH₈PO₄Cl₂ + 2 H₂O", "free_energy_at_25_C_kJ_per_mol": {"ωB97M-V": -443.1, "PBE0-D3(BJ)": -420.5, "r²SCAN-D4": -447.7, "LC-ωPBE-D3(BJ)": -443.6, "CCSD(T)": -446.0, "ωB97M-V in C-PCM": -466.6}, "energy_without_thermal_terms_by_ωB97M-V_kJ_per_mol": -513.4, "centre": "Al2", "centre's_charge": 1.2, "centre's_neighbours": [{"atoms": "Al2–P5", "group": "PH₃(O), which leaves", "length_ang": 3.136, "bond_order": 0, "charge": 1.25}, {"atoms": "Al2–O1", "group": "OH₂", "length_ang": 1.967, "bond_order": 0.34, "charge": -0.72, "hydrogen_bonds_accepted": 0}, {"atoms": "Al2–Cl3", "group": "Cl", "length_ang": 2.39, "bond_order": 0.55, "charge": -0.59, "hydrogen_bonds_accepted": 0}, {"atoms": "Al2–Cl4", "group": "Cl", "length_ang": 2.326, "bond_order": 0.61, "charge": -0.58, "hydrogen_bonds_accepted": 0}, {"atoms": "Al2–O6", "group": "OH₂", "length_ang": 2.004, "bond_order": 0.32, "charge": -0.71, "hydrogen_bonds_accepted": 0}, {"atoms": "Al2–O7", "group": "O(P)", "length_ang": 1.909, "bond_order": 0.39, "charge": -0.96, "hydrogen_bonds_accepted": 0}, {"atoms": "Al2–O8", "group": "OH", "length_ang": 1.815, "bond_order": 0.5, "charge": -0.95, "hydrogen_bonds_accepted": 1}]}], "barrier": {"at_25_C_kJ_per_mol": {"ωB97M-V": 83.3, "PBE0-D3(BJ)": 69.2, "r²SCAN-D4": 35.0, "LC-ωPBE-D3(BJ)": 107.0, "CCSD(T)": 65.5, "ωB97M-V in C-PCM": 81.7}, "range_over_the_methods_kJ_per_mol": 72.0, "that_range_as_percent_of_ωB97M-V's_barrier": 86, "by_ωB97M-V_it_runs": "from intermediate 1 to saddle 4", "its_parts_by_ωB97M-V_kJ_per_mol": {"energy_in_a_vacuum": 62.3, "the_continuum": 17.8, "zero_point_energy": -0.6, "thermal_enthalpy": -2.7, "minus_T_times_entropy": 6.5}, "the_same_rise_by_the_structures'_B3LYP-D4_kJ_per_mol": 54.9}, "rates": [{"celsius": 25, "barrier_by_ωB97M-V_kJ_per_mol": 83.3, "log10_of_the_rate_per_second_with_1_mol_per_L_of_etchant": {"ωB97M-V": -1.8, "PBE0-D3(BJ)": 0.7, "r²SCAN-D4": 6.7, "LC-ωPBE-D3(BJ)": -6.0, "CCSD(T)": 1.3, "ωB97M-V in C-PCM": -1.5}}, {"celsius": 80, "barrier_by_ωB97M-V_kJ_per_mol": 84.4, "log10_of_the_rate_per_second_with_1_mol_per_L_of_etchant": {"ωB97M-V": 0.4, "PBE0-D3(BJ)": 2.5, "r²SCAN-D4": 7.5, "LC-ωPBE-D3(BJ)": -3.1, "CCSD(T)": 3.0, "ωB97M-V in C-PCM": 0.6}}], "net_reaction": {"about": "That bond's reaction with the neutral reagent, between separate molecules in the continuum with no explicit water, each at 1 mol/L but for water, which is pure. The path's own products may differ from these, as by taking up water. Against eight measured equilibria, ωB97M-V's net reactions are 28 kJ/mol (109%) too favourable for the four in which HF replaces a borate's OH, and 6 (47%) off on average for the rest.", "smiles": "OO + [OH2]->[Al]([PH2])([Cl])[Cl] >> O + [OH2]->[Al]([Cl])([Cl])[O]P", "free_energy_at_25_C_kJ_per_mol": {"ωB97M-V": -407.2, "PBE0-D3(BJ)": -387.7, "r²SCAN-D4": -397.9, "LC-ωPBE-D3(BJ)": -400.5, "CCSD(T)": -414.7, "ωB97M-V in C-PCM": -408.8}, "energy_without_thermal_terms_by_ωB97M-V_kJ_per_mol": -421.2}, "other_saddles_or_held_points": {"about": "These are the structures' own B3LYP-D4 energies, with no thermal terms, above the reactants' complex. None is on the paths above.", "list": [{"between": ["the reactants' complex", "an intermediate with the bond whole, and a new group other than water on the metal"], "is_a_saddle": true, "energy_kJ_per_mol": 4.9, "changing_bonds_ang": ["Al–O 2.39"]}, {"between": ["the products' complex", "an intermediate with the bond whole, and a new group other than water on the metal"], "is_a_saddle": true, "energy_kJ_per_mol": 26.7, "changing_bonds_ang": ["Al–P 2.49", "P–O 2.71", "O–O 1.66", "O–H 2.04"]}, {"between": ["intermediate 3", "an intermediate with the bond whole, and a new group other than water on the metal"], "is_a_saddle": true, "energy_kJ_per_mol": 26.9, "changing_bonds_ang": ["P–H 1.65", "O–H 1.31"]}, {"between": ["intermediate 3", "an intermediate with the bond whole, and a new group other than water on the metal"], "is_a_saddle": true, "energy_kJ_per_mol": 40.4, "changing_bonds_ang": ["P–H 1.87", "O–H 1.12", "O–H 1.05", "O–H 1.47"]}, {"between": ["an intermediate with the bond whole, and a new group other than water on the metal", "an intermediate with the bond whole, and a new group other than water on the metal"], "is_a_saddle": true, "energy_kJ_per_mol": 42.8, "changing_bonds_ang": ["O–H 2.59"]}]}, "starts_in_the_search": 8349, "series": ["AlCl₂(H₂O) bound to an element of group V, in which what changes is the group that leaves", "AlCl₂(H₂O)–PH₂ with each etchant"], "structures_ang": {"the separate cluster": ["O -0.726 -1.080 -0.603", "Al -0.418 0.683 -0.010", "P 1.607 0.749 1.151", "Cl -0.432 1.909 -1.798", "Cl -2.173 1.078 1.190", "H 0.024 -1.627 -0.903", "H -1.510 -1.335 -1.124", "H 1.312 -0.397 1.942", "H 2.316 0.019 0.155"], "the reactants' complex": ["O -0.737 1.135 0.980", "Al 0.381 1.069 -0.625", "Cl 1.636 2.766 0.371", "Cl -1.234 -0.402 -1.543", "P 1.745 1.019 -2.633", "O -2.812 -1.604 0.881", "O -1.928 -1.067 1.881", "O 0.314 -2.493 1.552", "O -0.812 2.551 -1.326", "O 1.371 -0.372 0.268", "H -1.206 0.326 1.337", "H -0.329 1.593 1.734", "H 3.037 0.982 -2.037", "H 1.723 -0.375 -2.918", "H -2.427 -1.246 0.042", "H 0.826 -2.781 2.326", "H -1.155 -1.697 1.865", "H 0.232 -3.280 0.987", "H -0.365 3.400 -1.481", "H -1.315 2.352 -2.134", "H 2.104 -0.728 -0.261", "H 0.950 -1.147 0.734"], "saddle 1": ["O 1.680 -0.227 -0.233", "Al 0.591 0.276 1.302", "Cl 2.026 -0.927 2.643", "Cl -0.671 1.164 2.992", "P -0.927 -1.602 0.813", "O -2.304 0.385 -1.570", "O -1.999 -1.006 -1.860", "O 0.570 -0.718 -2.514", "O -0.375 1.374 -0.032", "O 1.759 1.886 1.419", "H -0.657 2.249 0.278", "H 2.311 -0.947 -0.072", "H -1.883 -1.863 1.816", "H -0.239 -2.833 0.810", "H -3.187 0.349 -1.161", "H -1.620 -1.433 -0.650", "H 1.250 -0.394 -1.146", "H -0.413 -0.830 -2.347", "H 0.647 0.021 -3.138", "H -1.128 1.004 -0.581", "H 2.597 1.852 0.925", "H 1.971 2.221 2.307"], "intermediate 1": ["O 0.418 0.562 -1.262", "Al 0.483 0.855 0.687", "Cl 2.298 2.233 0.238", "Cl 0.371 1.428 2.924", "P -0.984 2.964 0.285", "O -1.046 -1.589 -2.003", "O -1.379 -2.199 -0.740", "O -0.995 -0.195 0.763", "O 1.158 -2.973 -0.012", "O 1.710 -0.612 0.961", "H -0.080 -0.217 -1.623", "H 1.240 0.662 -1.767", "H -1.231 3.437 -1.023", "H -2.312 2.948 0.766", "H -0.547 4.166 0.878", "H 0.216 -2.869 -0.289", "H -1.914 -1.340 -2.370", "H -1.422 -0.231 1.629", "H 1.153 -3.664 0.668", "H 1.499 -1.534 0.598", "H -1.282 -1.401 -0.083", "H 2.645 -0.431 0.775"], "saddle 2": ["O -0.684 -0.478 1.499", "Al -1.339 -0.301 -0.281", "Cl -3.263 -1.382 -0.119", "Cl 0.122 -1.844 -0.980", "P -1.668 0.168 -2.814", "O 0.691 2.511 -0.242", "O 1.117 1.237 -0.774", "O -1.662 1.416 0.069", "O 1.455 -1.834 2.230", "O 2.766 0.394 1.179", "H -0.770 0.287 2.092", "H 0.110 -1.020 1.787", "H -2.644 1.085 -3.261", "H -1.995 -0.942 -3.618", "H -0.549 0.654 -3.522", "H 1.566 -2.676 1.757", "H -0.265 2.281 -0.038", "H -2.307 1.871 -0.489", "H 1.536 -2.051 3.173", "H 2.415 -0.437 1.569", "H 1.723 0.897 -0.059", "H 3.646 0.166 0.842"], "intermediate 2": ["O -0.646 -0.500 1.536", "Al -1.081 -0.144 -0.308", "Cl -3.100 -1.216 -0.321", "Cl 0.170 -1.946 -0.949", "P -1.467 0.326 -2.826", "O 0.589 2.303 -0.476", "O 0.710 0.867 -0.616", "O -1.704 1.488 0.175", "O 1.536 -1.804 2.332", "O 2.645 0.346 1.005", "H -0.767 0.246 2.145", "H 0.152 -1.019 1.838", "H -2.510 1.202 -3.200", "H -1.811 -0.789 -3.615", "H -0.428 0.860 -3.618", "H 1.646 -2.688 1.944", "H -0.378 2.324 -0.178", "H -2.537 1.778 -0.218", "H 1.648 -1.922 3.289", "H 2.393 -0.462 1.507", "H 1.476 0.634 0.022", "H 3.463 0.118 0.535"], "saddle 3": ["O -0.232 1.520 1.216", "Al 0.261 0.858 -0.541", "Cl -1.675 1.637 -1.534", "Cl 1.535 2.757 -0.751", "P 2.288 -0.276 0.655", "O -2.048 -0.898 0.053", "O -0.602 -0.836 0.007", "O 0.938 0.049 -2.058", "O 0.127 -2.236 -1.810", "O -2.172 0.324 2.495", "H -0.222 2.481 1.347", "H -0.995 1.129 1.751", "H 2.590 0.119 1.975", "H 3.546 -0.065 0.055", "H 2.349 -1.677 0.820", "H 0.839 -2.849 -1.562", "H -2.311 -0.174 -0.567", "H 0.803 0.531 -2.886", "H -0.273 -1.733 -0.866", "H 0.579 -1.305 -2.123", "H -2.360 -0.221 1.695", "H -2.966 0.865 2.630"], "intermediate 3": ["O 0.807 1.479 -0.646", "Al 0.975 -0.370 -0.095", "Cl 3.118 0.012 0.636", "Cl 1.615 -1.078 -2.218", "P 1.344 -2.790 0.714", "O -1.341 -0.647 -1.725", "O -0.801 -0.816 -0.389", "O 0.325 0.082 1.683", "O -1.724 1.946 -1.141", "O -1.715 1.721 1.634", "H 1.431 1.826 -1.302", "H -0.112 1.794 -0.898", "H 0.420 -3.793 0.351", "H 1.431 -3.048 2.099", "H 2.538 -3.408 0.291", "H -2.073 2.581 -1.785", "H -0.569 -0.846 -2.304", "H 0.989 0.433 2.299", "H -1.785 1.046 -1.550", "H -0.478 0.700 1.710", "H -2.533 1.319 1.966", "H -1.864 1.857 0.671"], "saddle 4": ["O 0.144 1.730 1.423", "Al 0.332 1.051 -0.404", "Cl 1.893 2.605 -0.799", "Cl -1.610 1.912 -1.074", "P 2.303 -0.676 0.634", "O -1.479 -1.143 0.237", "O 0.175 -0.653 0.280", "O 0.713 0.249 -2.147", "O -1.921 0.457 2.387", "O -1.084 -1.625 -2.399", "H 0.091 2.690 1.554", "H -0.634 1.309 1.915", "H 2.239 -1.048 1.989", "H 3.623 -0.149 0.608", "H 2.548 -1.921 0.028", "H -1.749 -0.055 3.192", "H -1.323 -2.020 0.627", "H 0.789 0.839 -2.914", "H -1.877 -0.200 1.641", "H 0.050 -0.478 -2.384", "H -1.849 -1.378 -2.940", "H -1.372 -1.496 -1.455"], "the products' complex": ["O -0.906 1.430 -0.903", "Al 0.630 0.531 -0.064", "Cl 0.506 2.264 1.577", "Cl 2.114 1.729 -1.395", "P 3.103 0.388 1.859", "O -0.625 -0.457 1.146", "O 2.068 -0.233 0.931", "O 0.494 -0.891 -1.183", "O -3.096 0.042 -1.397", "O -1.697 -2.151 -0.653", "H -1.745 0.909 -1.102", "H -1.178 2.254 -0.468", "H 2.641 0.611 3.162", "H 3.614 1.611 1.407", "H 4.203 -0.471 1.985", "H -3.335 0.053 -2.337", "H -1.212 0.084 1.697", "H 0.860 -0.746 -2.065", "H -2.766 -0.871 -1.220", "H -0.815 -1.825 -1.022", "H -1.181 -1.143 0.695", "H -1.678 -3.119 -0.649"]}, "run_times": ["search by a learned potential (OrbMol-v2) plus a model of solvation, 5 runs (13 to 22 atoms): 121 to 2,688 s each on 16 vCPUs (AMD EPYC, Intel Xeon).", "convergence of saddles, with the descents to their ends, by B3LYP-D4 in C-PCM water, in PySCF, 13 runs (22 atoms): 358 to 1,560 s each on 8 vCPUs (AMD EPYC, Intel Xeon).", "relaxation of the lowest candidates by B3LYP-D4 in C-PCM water, in PySCF, 10 runs (22 atoms): 100 to 382 s each on 8 vCPUs (AMD EPYC, Intel Xeon).", "vibrations by B3LYP-D4 in C-PCM water, in PySCF, 13 runs (22 atoms): 557 to 1,031 s each on 16 vCPUs (AMD EPYC, Intel Xeon).", "def2-TZVPD single points in PySCF, in four functionals in SMD water, and in ωB97M-V also in C-PCM and a vacuum, 25 runs (3 to 22 atoms): 18 to 899 s each on 4 vCPUs (AMD EPYC, Intel Xeon).", "search by a learned potential (OrbMol-v2) plus a model of solvation, 4 runs (3 to 10 atoms): 10 to 269 s each on 4 vCPUs (AMD EPYC, Intel Xeon).", "relaxation of the lowest candidates by B3LYP-D4 in C-PCM water, in PySCF, 5 runs (3 to 13 atoms): 17 to 168 s each on 4 vCPUs (AMD EPYC).", "vibrations by B3LYP-D4 in C-PCM water, in PySCF, 5 runs (3 to 13 atoms): 7 to 215 s each on 4 vCPUs (AMD EPYC, Intel Xeon)."]}